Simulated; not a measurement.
{"formula": "Y3Cu4Sn4", "space_group": "Immm", "property": "surface energy and work function", "of": {"face": "(0 0 1)", "terminations": ["Y, with 2 Cu at 0.57 Å beneath it as cut", "YSn2, with Y at 1.93 Å beneath it as cut"]}, "method": {"name": "r²SCAN on a slab", "program": "dft", "known_error": "In our r²SCAN tests, work functions were 0.2 eV too low on average and up to 0.7 (37 faces of 16 crystals), and five elements' mean surface energies within 21% of measurement; compounds' are untested."}, "notes": ["The surface stress is rough: in our test on one face of a metal, it went from 0.8 to 1.9 N/m with the mesh and the thickness.", "The cut breaks 16.2 Y–Sn (3.18 to 3.26 Å), 6.5 Cu–Sn (2.61 Å) and 3.2 Y–Y (3.86 Å) bonds per nm², for the two new faces together.", "The slab's two sides differ, so its energy and stress are their means, and any pair of numbers is in the order of the terminations.", "The slab is bare and stoichiometric. A learned potential (PET-OMat) chose its cut and starting positions, from which r²SCAN relaxed it, with its middle held. A reconstruction may have been missed, and no other thickness was tried.", "The values leave out spin–orbit coupling."], "values": {"mean_surface_energy_J_per_m2": 1.29, "work_function_eV": [2.91, 4.42], "mean_tensile_surface_stress_averaged_over_directions_N_per_m": 1.1, "outer_atoms_move_out_from_slab_middle_A": [{"Y": -0.18}, {"Y": -0.06, "Sn": 0.09}]}, "structure": {"cell": {"a": 4.453, "b": 6.932, "c": 14.66}, "sites": [["Y", "2a", 0, 0, 0], ["Y", "4j", 0.5, 0, 0.3683], ["Cu", "8l", 0, 0.314, 0.3297], ["Sn", "4h", 0, 0.2023, 0.5], ["Sn", "4i", 0, 0, 0.2166]], "relaxed_in": "r²SCAN", "starting_structure": "a calculated one from the Materials Project", "slab": {"atoms": 22, "thickness_A": 14.7, "surface_cell": {"a": 4.45, "b": 6.93, "gamma": 90.0}}}, "ground_state": {"method": "r²SCAN", "program": "dft", "energy_above_hull_meV_per_atom": 0, "magnetic_order": "none"}, "notes_on_the_results": {"notes": ["Another cut of this face gives 1.29 J/m², as the mean of its two sides."]}, "run_times": {"this_property": ["The learned potential PET-OMat, first guess at the structure, which DFT may not use (11 atoms): 7 s on 4 vCPUs (AMD EPYC).", "The learned potential PET-OMat, screening and relaxations of candidate slabs, 3 runs (at most 112 atoms): from 61 s (1 face) to 7.6 min (13 faces) on 16 vCPUs (AMD EPYC), summing to 9.8 min.", "r²SCAN relaxation in a fixed cell, 4 runs (cell with vacuum): from 44 s (22 atoms, 45 k-points, 6 steps) to 1.8 min (44 atoms, 30 k-points, 6 steps) on 16 vCPUs (AMD EPYC), summing to 4.5 min.", "r²SCAN single point, 8 runs: from 40 s (11 atoms, 936 k-points) to 1.8 min (44 atoms, 56 k-points, cell with vacuum) on 16 vCPUs (AMD EPYC), summing to 7.9 min.", "Together these used 5.9 vCPU-hours.", "These runs were for 4 cuts of its faces together."]}}